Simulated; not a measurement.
{"formula": "Na2CdUCl8", "space_group": "P2/m", "property": "band gap", "method": {"name": "HSE06, without phonons or spin–orbit coupling", "program": "dft", "known_error": "We have no test on such magnets, and in our tests on four magnetic dioxides of actinides HSE06 missed the measured gap by 0.3 eV on average."}, "notes": ["The least direct gap is taken within one spin.", "Spin–orbit coupling, which is left out, splits a partly filled f shell, and may change this gap markedly.", "Coordinates of k are in the reciprocal axes of the conventional cell.", "The remaining notes are on the crystal's structure and ground state.", "The ground state's moments on uranium are the spins alone, without the orbital moments that spin–orbit coupling brings. The real moments on uranium, and their order, may be quite different, or they may vanish.", "r²SCAN+U can choose the wrong magnetic order, or give one to a crystal that really has none."], "caution": "The crystal's structure or ground state is in some doubt; see the notes after the results.", "structure": {"cell": {"a": 6.246, "b": 8.235, "c": 6.459, "beta": 93.94}, "sites": [["Na", "2i", 0, 0.2357, 0], ["Cd", "1g", 0.5, 0, 0.5], ["U", "1h", 0.5, 0.5, 0.5], ["Cl", "2m", 0.2491, 0, 0.19], ["Cl", "2n", 0.2343, 0.5, 0.1694], ["Cl", "4o", 0.2732, 0.2636, 0.6594]], "relaxed_in": "r²SCAN+U (U = 1 eV on uranium)", "starting_structure": "a calculated one from the Alexandria database"}, "values": {"band_gap_eV": 3.25, "gap_type": "indirect, but nearly direct", "valence_top_at": "zone-boundary point k = (0.5, 0.5, −0.5)", "conduction_bottom_at": "zone-boundary point k = (0, 0.5, 0)", "least_direct_gap_eV": 3.27, "least_direct_gap_at": "zone-boundary point k = (0.5, 0.5, −0.5)", "band_gap_with_spin_orbit_eV": null, "sizes_of_the_largest_moments_within_atomic_spheres_μB": {"U": 1.87}}, "ground_state": {"method": "r²SCAN+U", "program": "dft", "energy_above_hull_meV_per_atom": 29, "band_gap_eV": 1.85, "band_gap_with_spin_orbit_eV": 1.76, "magnetic_order": "ferromagnetic", "kind_of_order_is_decided_in_this_method": false}, "notes_on_the_results": {"notes": ["Both edges belong to the majority spin.", "HSE06 with spin–orbit coupling isn't set up here for magnets. The change that the coupling makes in r²SCAN+U would leave a gap of 3.16 eV, but what it does to this partly filled shell there needn't hold in HSE06.", "The remaining notes are on the crystal's structure and ground state.", "The magnetic order is undecided, since the lowest states are too close to rank with confidence."]}, "run_times": {"this_property": ["HSE06 single point with band energies, with its SCF unconverged (12 atoms, 24 k-points, bands at 5 k-points, spin-polarised): 48 s on 16 vCPUs (Intel Xeon).", "HSE06 single point with band energies, 2 runs (12 atoms, 24 k-points, bands at 5 k-points, spin-polarised): 4.7 to 6.0 min each on 16 vCPUs (Intel Xeon).", "PBEsol+U single point, 2 runs (12 atoms, 8 k-points, spin-polarised): 6 to 98 s each on 4 vCPUs.", "PBEsol+U search for the lowest filling of the orbitals (12 atoms, 8 k-points, spin-polarised, light settings): 2.0 min on 4 vCPUs (Intel Xeon).", "Together these used 3.3 vCPU-hours."]}}